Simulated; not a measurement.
{"formula": "Cs2Al2Si3O10", "space_group": "Fdd2", "property": "Seebeck coefficient against doping and temperature", "of": {"carriers": "electrons"}, "method": {"name": "Boltzmann equation at a constant relaxation time, on HSE06's bands with spin–orbit coupling, as our own script fitted them to its levels and r²SCAN's", "program": "The DFT code and BoltzTraP2 26.3.1", "known_error": "In our only tests with gaps over 1 eV in r²SCAN, on three oxides and TiCoSb, whose gaps reach 2.2 eV, it fell short of all 14 measured coefficients, typically by a third. Our checks add no k-points between the lines that a note describes, so a value can occasionally be off by several times what they show, above all where many bands cross near an edge, as in a supercell."}, "notes": ["Each mass is that of one parabolic band with as many electrons and the same conductivity or Seebeck coefficient.", "The values without an axis are for grains of all orientations side by side.", "While one sign of carrier conducts, the coefficient depends on how the relaxation time changes with energy, and not on its length. The second set of values has scattering in proportion to the density of states, which in doped crystals missed measurements by more, nearly always falling short, and sometimes had the wrong sign.", "The highest power factor is sought among the dopings of 10¹⁷ to 10²¹ per cm³ that give the coefficient the carriers' own sign, and leave the Fermi level within 0.5 eV of the gap.", "Doping only moves the Fermi level in the static crystal's bands, which is crude at 10²¹ per cm³. Phonon drag and polarons are left out, and whether the crystal can be so doped or so heated isn't calculated.", "The remaining notes are on the crystal's structure and ground state.", "The gap in r²SCAN is typically 20 to 30% too narrow, by our tests."], "structure": {"cell": {"a": 17.916, "b": 19.001, "c": 6.565}, "sites": [["Cs", "16b", 0.0447, 0.1932, 0], ["Al", "16b", 0.0442, 0.0892, 0.494], ["Si", "8a", 0, 0, 0.8777], ["Si", "16b", 0.0965, 0.4608, 0.7532], ["O", "16b", 0.0455, 0.0564, 0.7432], ["O", "16b", 0.0471, 0.4132, 0.9041], ["O", "16b", 0.0595, 0.4579, 0.5229], ["O", "16b", 0.0702, 0.1781, 0.4876], ["O", "16b", 0.1027, 0.0414, 0.3305]], "relaxed_in": "r²SCAN", "starting_structure": "a calculated one from the Materials Project"}, "values": {"net_doping_per_cm3": [1e+18, 1e+19, 1e+20, 1e+21], "seebeck_coefficient_microvolt_per_K": {"300 K": [-391, -201, -62, null], "600 K": [-481, -286, -115, null], "900 K": [-534, -338, -156, null]}, "seebeck_coefficient_with_scattering_by_density_of_states_microvolt_per_K": {"300 K": [-348, -162, -41, null], "600 K": [-435, -241, -80, null], "900 K": [-486, -290, -114, null]}, "seebeck_coefficient_by_axis_microvolt_per_K": {"a": {"300 K": [null, null, -63, null], "600 K": [-481, -286, -114, null], "900 K": [-534, -338, -156, null]}, "b": {"300 K": [null, null, -62, null], "600 K": [-481, -286, -115, null], "900 K": [-534, -338, -156, null]}, "c": {"300 K": [-391, -201, -62, null], "600 K": [-481, -286, -115, null], "900 K": [-534, -338, -156, null]}}, "conductivity_over_relaxation_time_1e18_per_ohm_m_s": {"300 K": [0.062, 0.61, 5.9, null], "600 K": [0.06, 0.6, 5.8, null], "900 K": [0.059, 0.59, 5.7, null]}, "conductivity_over_relaxation_time_by_axis_1e18_per_ohm_m_s": {"a": {"300 K": [null, null, 5.9, null], "600 K": [0.06, 0.6, 5.8, null], "900 K": [0.059, 0.58, 5.7, null]}, "b": {"300 K": [null, null, 5.9, null], "600 K": [0.06, 0.6, 5.8, null], "900 K": [0.059, 0.58, 5.7, null]}, "c": {"300 K": [0.062, 0.62, 6.0, null], "600 K": [0.061, 0.61, 5.9, null], "900 K": [0.06, 0.6, 5.8, null]}}, "fermi_level_above_the_conduction_band_bottom_eV": {"300 K": [-0.05, 0.02, 0.17, null], "600 K": [-0.16, -0.03, 0.15, null], "900 K": [-0.29, -0.1, 0.13, null]}, "conductivity_mass_in_electron_masses": {"300 K": [0.46, 0.46, 0.48, null], "600 K": [0.47, 0.47, 0.48, null], "900 K": [0.48, 0.48, 0.49, null]}, "seebeck_mass_in_electron_masses": {"300 K": [0.45, 0.45, 0.46, null], "600 K": [0.45, 0.45, 0.46, null], "900 K": [0.46, 0.46, 0.46, null]}, "highest_power_factor_over_relaxation_time_1e10_W_per_m_K2_s": {"300 K": 2.8, "600 K": 7.8, "900 K": 14}, "doping_at_that_power_factor_per_cm3": {"300 K": 3e+19, "600 K": 7e+19, "900 K": 1e+20}, "seebeck_coefficient_at_that_power_factor_microvolt_per_K": {"300 K": -132, "600 K": -134, "900 K": -133}, "gap_of_these_bands_eV": 6.58}, "ground_state": {"method": "r²SCAN", "program": "dft", "energy_above_hull_meV_per_atom": 13, "magnetic_order": "none"}, "notes_on_the_results": {"notes": ["The bands are r²SCAN's, corrected by a fit to HSE06's own levels at 36 k-points. Near the edges the fit misses a point that is left out of it by about 1 meV, on average.", "The bands have a gap of 6.58 eV, against a gap of 5.56 eV in r²SCAN with spin–orbit coupling.", "Within 0.3 eV of their bottom, the conduction bands have minima at Γ (one valley).", "The sums count the calculated bands' states within 1.2 eV of the band edges, with BoltzTraP2's limit on the Fermi function's argument (fd._FD_XMAX) set to 60. For the second set, our script finds the mean squared velocity at each energy in bins of 0.005 meV, on up to eight randomly shifted k-meshes.", "BoltzTraP2 interpolated the bands from 232 k-points that symmetry leaves distinct, and misses further points near the edges by about 1 meV. The crystal's lattice planes lie up to 9.5 Å apart, so each k-point near a band edge was put on a line of 12 across the zone, at right angles to those planes. As a check, the sums were repeated with lines of half as many, and with a Fourier series that is smoother from one line to the next, each time with other random shifts. That changes the given tables of Seebeck coefficients and conductivities by 5% or less, with a coefficient's size taken as at least 86 μV/K and at most 500. Any that it changes by over 5%, or doesn't give, is null, as is an axis's coefficient wherever its conductivity is. So is any mass or power factor that rests on one, or itself changes by over 10%, or whose best doping isn't settled.", "A Seebeck coefficient is also null where the Fermi level would lie over 0.5 eV beyond the gap, which wasn't calculated."]}, "run_times": {"this_property": ["r²SCAN+SOC single point with band energies, 4 runs (34 atoms, 24 k-points): from 40 s (bands at 29 k-points) to 2.7 min (bands at 59 k-points) on 16 vCPUs, summing to 6.0 min.", "Gaussian-process model of a hybrid's correction to the bands, 3 runs: 1 s each on 4 vCPUs (AMD EPYC), summing to 3 s.", "HSE06+SOC single point with band energies, 5 runs (34 atoms, 12 k-points, bands at 6 k-points, light settings): 2.1 to 4.8 min each on 32 vCPUs, summing to 19 min.", "r²SCAN+SOC single point with band energies, 2 runs (34 atoms, 24 k-points, bands at 77 k-points): 3.7 to 9.2 min each on 16 vCPUs (Intel Xeon).", "BoltzTraP2, band interpolation and Boltzmann transport, 3 runs (34 atoms, 40 bands): from 57 s (232 irreducible k-points) to 60 s (167 irreducible k-points) on 4 vCPUs (Intel Xeon), summing to 2.9 min.", "BoltzTraP2, band interpolation and search for valleys (34 atoms, 40 bands, 84 irreducible k-points): 5 s on 4 vCPUs (Intel Xeon).", "Together these used 16 vCPU-hours."]}}